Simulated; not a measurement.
{"formula": "Ba2AgZn3Ga4", "space_group": "P-4m2", "property": "optical response and colour of a metal", "method": {"name": "r²SCAN", "program": "dft", "known_error": "In our tests on 21 metals, its reflectance near 633 nm missed the measured one by 4 percentage points in the median, but by 19 to 28 in copper, TiN and AuAl₂, and in an earlier test by 38 in VN."}, "notes": ["The spectrum is that of independent particles, without local fields or spin–orbit coupling. The free electrons' damping isn't calculated, but taken as 0.1 eV. The transitions between bands are smeared by 0.1 eV, and their lifetimes, which would smooth peaks and dips, are left out.", "A reflectance is a flat surface's at normal incidence, and the colour is that of its mirror reflection in daylight. They and ε are means over polarisations. The film is free-standing and has that mean ε, and the sunlight is AM1.5G. The sphere is far smaller than the wavelength, and a value for a range is a mean over photon energy.", "The lowest plasmon is taken as the first energy at which ε₁ rises through zero with an ε₂ under 2, or under 5 if that zero is sharp. The strongest peak of energy loss can lie far higher. Over 8 eV ε₁ often grazes zero, so the plasmon can be many eV wide, and another zero could have counted. Its energy hasn't been tested against measurement."], "values": {"unscreened_plasma_energy_of_free_electrons_eV": 4.74, "least_unscreened_plasma_energy_over_polarisations_eV": 3.98, "polarisation_of_plasmon_and_onset": "across c", "lowest_plasmon_eV": 10.91, "interband_onset_eV": null, "reflectance_percent": {"450 nm": 53, "550 nm": 53, "633 nm": 60, "650 nm": 61}, "permittivity_at_633_nm": {"ε1": -6.8, "ε2": 15}, "interband_ε2": {"0.5 eV": 58, "0.75 eV": 30, "1 eV": 25, "1.25 eV": 26, "1.5 eV": 23, "2 eV": 14, "3 eV": 12, "5 eV": 5.4}, "plasmonic_quality_−ε1/ε2_at_633_nm": 0.46, "colour_CIELAB": {"L*": 78, "a*": 4, "b*": 1, "C*": 4}, "sunlight_absorbed_by_an_opaque_piece_percent": 37, "daylight_through_a_10_nm_film_percent": 30, "width_of_hyperbolic_range_eV": 0.0, "absorption_of_a_small_sphere_in_water_um2_per_um3": {"400 to 700 nm": 19, "700 to 1350 nm": 5.6}, "mean_interband_ε2_from_800_to_2500_nm": 29}, "structure": {"cell": {"a": 4.551, "c": 10.797}, "sites": [["Ba", "2g", 0, 0.5, 0.2509], ["Ag", "1a", 0, 0, 0], ["Zn", "1b", 0.5, 0.5, 0], ["Zn", "2g", 0, 0.5, 0.6264], ["Ga", "1c", 0.5, 0.5, 0.5], ["Ga", "1d", 0, 0, 0.5], ["Ga", "2g", 0, 0.5, 0.8745]], "relaxed_in": "r²SCAN", "starting_structure": "a calculated one from the Alexandria database"}, "ground_state": {"method": "r²SCAN", "program": "dft", "energy_above_hull_meV_per_atom": 50, "magnetic_order": "none"}, "notes_on_the_results": {"notes": ["The free electrons' plasma energy is 4.74 eV (5.1 across c and 4.0 along c). The plasmon is given for light polarised across c, where the crystal conducts best. With the transitions between bands, the lowest plasmon lies at 10.91 eV, where that polarisation's ε₁ rises through zero and ε₂, with the free electrons' part, is 0.71.", "For light polarised across c, the ε₂ of the transitions between bands is already over 1 at 0.3 eV, the lowest energy that is looked at, so no onset is given. A clear window, in which it stays under 1 just above the plasmon, is looked for only where the plasmon lies under 5 eV.", "At 633 nm, depending on the polarisation, it reflects 61% across c and 56% along c, a contrast of 5 points.", "The absorption of a small sphere of it in water has no strong, clear peak between 0.5 and 5 eV, but rises to 102 μm² per μm³ by 5 eV. The sphere's plasmon needs ε₁ near −3.5 and a small ε₂.", "From 2.44 eV to 2.93 eV, ε₁ is negative for one polarisation and positive for another. But to count as hyperbolic it has to be larger in size than ε₂ in both, and no such range is 0.05 eV wide. Within that stretch it comes nearest at 2.60 eV, where ε is −5.0 + 15i across c and 0.78 + 11i along c."]}, "run_times": {"this_property": ["r²SCAN single point with independent-particle optics (10 atoms, 256 k-points, 128-point k-mesh for the optics, 140 bands, k·p interpolation between the k-points): 1.9 min on 4 vCPUs (AMD EPYC)."]}}